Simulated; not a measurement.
{"formula": "K2Be2Si3O9", "space_group": "P2_1/c", "property": "relaxed structure and formation energy", "method": {"name": "r²SCAN", "program": "dft", "known_error": "On oxides and halides in our tests, it missed measured formation enthalpies by 0.07 eV per atom and volumes by 1% on average. Its competing phases and elements may have used any of our builds. Put on one zero, their energies agreed within 0.13 meV per atom in nine of ten, but about one magnetic run in fifty ended in another state."}, "notes": ["A learned potential took the relaxation's first steps, and DFT finished it. No distortion of lower symmetry was looked for, except any that an order of spins or orbitals brings, so the crystal may be unstable against one.", "The hull is built from a list of measured and predicted phases of these elements, in the same method. Most of those were relaxed by a learned potential and then loosely by DFT, which in a few left the potential's cell as it was.", "A label such as K1 counts that element's sites, in the structure's order.", "The formation energy is relative to bcc K, hcp Be, diamond Si and O₂ molecules.", "Our list of phases has no other structure of this formula, so none was compared.", "The gap in r²SCAN is typically 20 to 30% too narrow, by our tests."], "structure": {"cell": {"a": 10.213, "b": 6.909, "c": 12.119, "beta": 106.83}, "sites": [["K", "4e", 0.0394, 0.1283, 0.3565], ["K", "4e", 0.4401, 0.6111, 0.8525], ["Be", "4e", 0.0703, 0.5907, 0.4577], ["Be", "4e", 0.4358, 0.5725, 0.5575], ["Si", "4e", 0.2429, 0.1809, 0.1269], ["Si", "4e", 0.2576, 0.0314, 0.8183], ["Si", "4e", 0.2617, 0.6141, 0.0799], ["O", "4e", 0.0994, 0.0731, 0.0667], ["O", "4e", 0.1211, 0.6984, -0.0008], ["O", "4e", 0.123, 0.5063, 0.3561], ["O", "4e", 0.2421, 0.2461, 0.7563], ["O", "4e", 0.2594, 0.1221, 0.555], ["O", "4e", 0.264, 0.626, 0.2173], ["O", "4e", 0.3739, 0.049, 0.1406], ["O", "4e", 0.3983, 0.0187, 0.9219], ["O", "4e", 0.3984, 0.7021, 0.0599]], "relaxed_in": "r²SCAN", "before_relaxation": {"source": "a measured one from the Crystallography Open Database", "space_group": "P2_1/c", "cell": {"a": 10.259, "b": 6.94, "c": 12.175, "beta": 106.76}, "sites": [["K", "4e", 0.0402, 0.1262, 0.3559], ["K", "4e", 0.437, 0.6069, 0.8524], ["Be", "4e", 0.0712, 0.5907, 0.4578], ["Be", "4e", 0.435, 0.5723, 0.5576], ["Si", "4e", 0.2426, 0.1822, 0.1268], ["Si", "4e", 0.2582, 0.0313, 0.8182], ["Si", "4e", 0.2621, 0.6142, 0.0806], ["O", "4e", 0.0989, 0.0746, 0.0668], ["O", "4e", 0.1224, 0.6988, 0.0002], ["O", "4e", 0.1239, 0.5067, 0.3561], ["O", "4e", 0.2421, 0.2456, 0.7564], ["O", "4e", 0.2594, 0.1216, 0.5552], ["O", "4e", 0.2646, 0.6263, 0.2178], ["O", "4e", 0.3724, 0.0495, 0.1403], ["O", "4e", 0.3985, 0.0191, 0.9217], ["O", "4e", 0.3991, 0.7022, 0.0607]]}}, "values": {"formation_energy_eV_per_atom": -2.899, "energy_above_hull_meV_per_atom": 0, "cohesive_energy_eV_per_atom": 5.95, "band_gap_eV": 5.54, "gap_is_direct": false, "least_direct_gap_eV": 5.58, "density_g_per_cm3": 2.63, "volume_Å3_per_atom": 12.79, "magnetic_order": "none", "dimensions_of_bonding": 3, "is_polar": false, "nearest_neighbours_Å": {"Be–O": 1.58, "Si–O": 1.59, "K–O": 2.7}, "neighbours": {"K1": "7 O at 2.75 to 2.97 Å [1 more O at 3.20 Å]", "K2": "8 O at 2.70 to 3.23 Å [3 more O at 3.68 to 3.76 Å]", "Be1 and Be2": "4 O at 1.58 to 1.70 Å [BeO₄ tetrahedron, angles 90 to 116°]", "Si1, Si2 and Si3": "4 O at 1.59 to 1.66 Å [SiO₄ tetrahedron, angles 103 to 116°]", "O1": "1 Si at 1.62 Å and 2 Be at 1.68 and 1.70 Å", "O2, O3, O7 and O9": "1 Be at 1.58 to 1.61 Å, 1 Si at 1.59 to 1.60 Å and 2 K at 2.70 to 3.01 Å", "O4": "2 Si at 1.65 Å (133° apart) and 2 K at 2.82 and 3.23 Å", "O5 and O6": "2 Si at 1.65 to 1.66 Å (135 to 136° apart) and 2 K at 2.74 to 2.97 Å", "O8": "1 Si at 1.61 Å, 2 Be at 1.68 and 1.70 Å and 1 K at 3.01 Å"}, "shortest_distances_of_other_pairs_Å": {"Be–Be": 2.35, "Be–Si": 2.86, "Si–Si": 3.03, "K–Si": 3.31, "K–Be": 3.32, "K–K": 3.76}, "lowest_mixture_of_other_formulas": [{"formula": "K2BeSi4O10", "space_group": "P2_1/c", "share_of_atoms": 0.531, "formation_energy_eV_per_atom": -2.911, "structure_is_from": "the Materials Project"}, {"formula": "K2BeSi2O6", "space_group": "C222_1", "share_of_atoms": 0.344, "formation_energy_eV_per_atom": -2.804, "structure_is_by_analogy": true}, {"formula": "BeO", "space_group": "P6_3mc", "share_of_atoms": 0.125, "formation_energy_eV_per_atom": -2.978, "structure_is_from": "the Materials Project"}], "energy_above_that_mixture_meV_per_atom": -17}, "measured": ["Measured at an unlisted temperature: a = 10.259 Å, b = 6.940 Å, c = 12.175 Å and β = 106.76° (Bu et al., Acta Crystallographica C, 1996; COD 2005594). The relaxed volume is 1.4% smaller. In the measured cell, the relaxed fractional coordinates put every atom within 0.05 Å of its measured place."], "notes_on_the_results": {"notes": ["Through its 4 O, each Be shares an edge with 1 Be, and corners with 4 Si. Through their 4 O, Si1 and Si2 each share corners with 3 Be and 2 Si (Si–O–Si 133 to 136°). Through its 4 O, Si3 shares corners with 2 Be and 2 Si (Si–O–Si 135 to 136°). That count leaves out K.", "The relaxed crystal is itself among the listed phases, one from the Materials Project, and the Materials Project or the COD lists a sample in its space group.", "No moments survive from a start with parallel spins.", "The band gap is indirect, from a point near k = (0.25, 0.41, −0.4) to Γ. The least direct gap lies at Γ. Here k is in the reciprocal axes of the conventional cell."]}, "run_times": {"relaxation_and_ground_state": ["The learned potential PET-MAD, first guess at the structure, which DFT may not use (64 atoms): 20 s on 4 vCPUs (AMD EPYC).", "r²SCAN single point, 2 runs (64 atoms): 15 s (48 k-points) and 19 s (12 k-points, spin-polarised) on 16 vCPUs (AMD EPYC).", "r²SCAN relaxation (64 atoms, 12 k-points, 5 steps): 17 s on 16 vCPUs (AMD EPYC).", "r²SCAN single point with band energies, 3 runs (64 atoms, 12 k-points): from 22 s (bands at 27 k-points) to 36 s (bands at 54 k-points) on 16 vCPUs (AMD EPYC), summing to 83 s.", "Together these used 37 vCPU-minutes."]}}